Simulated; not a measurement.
{"formula": "Sr2YWO6", "space_group": "C2/m", "property": "electric field gradients and quadrupole couplings", "method": {"name": "r²SCAN+U (U = 3 eV on W)", "program": "dft", "known_error": "In our tests on 74 crystals, none a known magnet or with a U, 83 quadrupole couplings lay typically 10% from the measured ones, but small ones can be far off, and in four salts with nearly degenerate d orbitals Fe's Mössbauer splittings were mostly 1.6 to 3 times too large."}, "notes": ["The gradients are for atoms at rest. Vzz is the tensor's principal value of largest size. A coupling is the size of eQVzz/h, for the isotope's tabulated quadrupole moment Q (Stone, IAEA, INDC(NDS)-0833, 2021). A site's number counts its element's sites in the structure's order.", "Spin–orbit coupling is left out, which can move the gradients at and beside W. In our tests it moved some heavy elements' by next to nothing, and Bi's in Bi₂Se₃ by over half.", "We haven't compared a gradient at W with measurement, so the known error doesn't cover it.", "The gradients are those of the magnetic state, whose order, uneven filling of the orbitals or slight distortion can give a site a gradient or an asymmetry that the structure's symmetry forbids. Where it makes a site's atoms differ, the largest is given. An NQR line leaves out the hyperfine field of that order, which would split it.", "The remaining notes are on the crystal's structure and ground state.", "The gap in r²SCAN+U may be too narrow, but a U on Mo or W can also open a gap in a crystal that is really a metal.", "The magnetic orders were compared without spin–orbit coupling, which is strong on W, and can change which is lowest.", "r²SCAN+U can choose the wrong magnetic order, or give one to a crystal that really has none.", "A U can give moments to a compound with one d electron that really has none, as it does the metal SrVO₃, and VO₂, whose ions really pair."], "caution": "Some of these results are doubtful; see the notes after them.", "values": {"sites": {"Sr": {"Vzz_1e21_V_per_m2": -3.57, "asymmetry": 0.13, "isotope": "87Sr", "quadrupole_coupling_size_MHz": 26.3, "highest_NQR_line_MHz": 4.38}, "Y": {"Vzz_1e21_V_per_m2": 4.11, "asymmetry": 0.9}, "W": {"Vzz_1e21_V_per_m2": 9.68, "asymmetry": 0.37}, "O1": {"Vzz_1e21_V_per_m2": -1.0, "asymmetry": 0.59, "Vzz_axis": "at 77° to its shortest bond (to W)", "isotope": "17O", "quadrupole_coupling_size_MHz": 0.617, "highest_NQR_line_MHz": 0.175}, "O2": {"Vzz_1e21_V_per_m2": 2.21, "asymmetry": 0.8, "Vzz_axis": "towards a neighbouring W", "isotope": "17O", "quadrupole_coupling_size_MHz": 1.37, "highest_NQR_line_MHz": 0.374}}}, "structure": {"cell": {"a": 9.971, "b": 5.873, "c": 5.891, "beta": 125.62}, "sites": [["Sr", "4i", 0.2477, 0, 0.7315], ["Y", "2a", 0, 0, 0], ["W", "2d", 0, 0.5, 0.5], ["O", "4i", 0.2721, 0, 0.1854], ["O", "8j", 0.0491, 0.2604, 0.3126]], "relaxed_in": "r²SCAN+U (U = 3 eV on W)", "starting_structure": "a calculated one from the Alexandria database"}, "ground_state": {"method": "r²SCAN+U", "program": "dft", "energy_above_hull_meV_per_atom": 17, "magnetic_order": "antiferromagnetic"}, "notes_on_the_results": {"notes": ["By Löwdin's projections, O1's p orbital along the axis of Vzz holds 1.67 electrons, and the two across it 1.65 each on average; O2's p orbital along the axis of Vzz holds 1.62 electrons, and the two across it 1.69 each on average. These counts move charge from anions to cations, so they compare only between sites with like neighbours, and to about 0.03 electron. In our tests an imbalance of under 0.2 electron followed the gradient poorly.", "Where the asymmetry is near 1, Vzz's sign and axis say little.", "The remaining notes are on the crystal's structure and ground state.", "The lowest calculated mixture of competing phases rests on the fitted energy of W, with which that metal's compounds are usually off by 0.1 eV for each of its atoms, and seldom by over 0.3. Alloys and other metal-rich compounds of W are left out in r²SCAN+U, and one of them might lower the mixture.", "The electrons with a U may settle in several states, and this is the lowest that a search found in this cell."]}, "run_times": {"this_property": ["r²SCAN+U single point with electric field gradients (20 atoms, 175 k-points, spin-polarised): 60 s on 16 vCPUs (AMD EPYC).", "r²SCAN+U single point (20 atoms, 175 k-points, spin-polarised): 91 s on 16 vCPUs (AMD EPYC).", "Together these used 40 vCPU-minutes."]}}